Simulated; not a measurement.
{"material": "amorphous As₁₈Ge₁₆P₇Se₅₉", "nominal_atomic_percent": {"As": 18.0, "Ge": 16.0, "P": 7.0, "Se": 59.0}, "how_its_cells_were_made": "A learned potential (a NEP) cooled 6 melts of about 100 atoms (starting temperature 1200 K) at 0.7 K/ps, under 0.3 GPa, and another, PET-MAD, annealed them. VASP, in r²SCAN+rVV10 without spin, then relaxed each glass's atoms and volume at 0 K. The melts were cooled under a load, which was chosen to bring six trial glasses near their measured densities. So fast a quench leaves more disorder than a real glass has, and the composition may really crystallise or unmix.", "cell": "Number 1 of 6. One cell's values scatter about the glass's.", "atoms_in_the_cell": {"As": 17, "Ge": 16, "P": 7, "Se": 58}, "structure": {"method": "A learned potential's quench, last relaxed in r²SCAN+rVV10 by our DFT code.", "cubic_cell_side_angstrom": 14.201, "positions_angstrom": {"As": [[9.6, 12.28, 5.95], [14.19, 14.06, 7.47], [12.91, 3.89, 9.92], [1.13, 13.55, 13.95], [10.63, 2.84, 5.55], [13.23, 8.95, 6.1], [9.38, 5.03, 10.08], [4.92, 1.29, 10.0], [8.7, 1.26, 6.75], [3.87, 9.03, 12.6], [3.84, 5.87, 3.91], [2.46, 13.07, 4.76], [12.98, 13.28, 13.13], [1.92, 0.87, 3.33], [6.83, 2.15, 11.36], [4.49, 11.11, 3.02], [7.35, 12.86, 9.4]], "Ge": [[11.96, 9.92, 4.19], [6.85, 13.33, 12.86], [5.77, 4.78, 9.58], [5.79, 7.37, 0.39], [12.08, 5.42, 6.78], [1.01, 3.33, 12.84], [9.62, 3.16, 2.18], [3.63, 6.29, 7.1], [1.86, 7.96, 9.81], [9.7, 14.14, 0.28], [7.49, 5.28, 2.78], [2.32, 3.62, 1.51], [1.15, 10.95, 9.17], [10.51, 9.52, 11.69], [11.44, 9.13, 1.19], [8.8, 9.89, 8.41]], "P": [[11.51, 8.71, 7.73], [6.74, 11.84, 0.45], [1.16, 2.0, 5.2], [2.08, 13.97, 11.82], [6.11, 4.35, 11.86], [6.34, 8.55, 3.36], [10.94, 10.83, 8.23]], "Se": [[8.32, 14.11, 4.88], [7.63, 8.43, 1.41], [5.9, 7.71, 12.27], [6.15, 0.32, 8.07], [2.06, 11.41, 3.08], [5.79, 1.2, 13.35], [3.95, 4.33, 5.83], [5.69, 12.28, 11.05], [2.27, 7.33, 12.04], [2.05, 1.07, 7.18], [9.45, 2.28, 0.02], [8.31, 12.9, 1.79], [0.59, 12.99, 10.34], [4.72, 12.64, 1.08], [0.28, 2.54, 0.77], [13.33, 10.11, 2.24], [4.83, 12.69, 4.8], [3.3, 7.79, 5.31], [3.24, 9.79, 9.08], [12.34, 6.11, 9.04], [1.1, 1.75, 11.07], [12.7, 3.14, 6.75], [13.99, 9.13, 9.83], [11.45, 12.26, 4.45], [13.68, 0.39, 5.12], [1.64, 5.4, 2.92], [8.14, 5.22, 12.21], [12.54, 7.46, 14.09], [3.75, 8.52, 0.78], [10.26, 13.91, 7.7], [9.48, 8.41, 6.65], [5.79, 5.1, 1.11], [3.1, 4.2, 13.53], [7.67, 3.02, 3.58], [13.4, 10.89, 13.19], [11.2, 7.28, 12.18], [3.84, 2.17, 2.63], [1.67, 6.06, 8.4], [11.92, 13.66, 1.05], [10.21, 8.67, 3.18], [13.8, 5.0, 11.9], [9.61, 5.49, 1.76], [7.8, 3.95, 8.65], [0.47, 11.71, 7.01], [10.71, 3.06, 10.52], [5.37, 6.95, 8.64], [7.15, 10.26, 4.44], [9.92, 5.11, 5.81], [10.25, 10.56, 13.83], [4.01, 3.29, 9.04], [9.16, 13.51, 12.24], [1.57, 11.21, 13.46], [6.91, 11.16, 7.74], [11.59, 11.24, 10.33], [8.44, 9.03, 10.59], [11.47, 2.28, 3.34], [13.37, 6.69, 5.26], [7.07, 6.7, 4.61]]}}, "density": {"method": "The volume that VASP's r²SCAN+rVV10 gave after the learned potential's quench.", "known_error": "It was about 4% under the measured density in 32 chalcogenide glasses and films.", "g_per_cm3": 4.19}, "thermal_conductivity": {"method": "Calculated by the harmonic theory of Allen and Feldman, in r²SCAN+rVV10 without spin, by our plane-wave PAW DFT code. That relaxed the cell's atoms again at its volume, to 0.003 eV/Å, and found its force constants by perturbation theory, at 300 eV and Γ. They were interpolated to 4×4×4 wavevectors, with the long-ranged forces of the Born charges. A mode's diffusivity sums its couplings to the others by the heat flux, and we gave that sum's delta function a Gaussian's standard deviation of 0.44 meV, which is four spacings of the lower half of the modes. The modes have Bose–Einstein statistics, and the structure is frozen at every temperature. Anharmonicity, the long free paths of sound waves, any electrons' heat and a film's interfaces are left out.", "known_error": "It usually reads low, and it failed its check on changes. For about 35 chalcogenide glasses and films at room temperature, it gave a median of about 0.75 of the measured value, and 0.6 to 1.15 for eight in ten. Most bulk selenides read about 0.7, as did Ge₂Sb₂Te₅, the best-measured film, while one laboratory's films and two Te-rich glasses mostly read high. It followed the changes among bulk Ge–Ga–Se glasses, but among like tellurides it did worse than assuming none. Other temperatures are unchecked, and many such glasses soften or crystallise below 600 K.", "cautions": ["Some of these results are doubtful; see the notes after them."], "at_300_k_w_per_m_k": 0.16, "along_x_y_and_z_at_300_k_w_per_m_k": [0.126, 0.163, 0.191], "by_temperature_w_per_m_k": {"100 K": 0.143, "150 K": 0.153, "200 K": 0.157, "250 K": 0.159, "300 K": 0.16, "400 K": 0.161, "500 K": 0.162, "600 K": 0.162}, "notes_on_the_results": {"cautions": ["In this cell, some interpolated modes away from Γ are imaginary, and are left out."]}}, "dielectric_response": {"method": "Perturbation theory in r²SCAN+rVV10 by our DFT code, on one shifted k-point, with the ions' part from the harmonic modes at Γ. One soft mode can dominate that part in a cell.", "known_error": "These weren't checked against measurements, and defect levels in a quenched cell's gap can inflate them. In 99 chalcogenide cells the electronic constant was a median 6% above that of a method in VASP, and the static one 9%.", "electronic_dielectric_constant": 7.57, "static_dielectric_constant": 11.5, "mean_born_charges_e": {"As": 1.54, "Ge": 2.44, "P": 0.67, "Se": -1.21}}, "run_times": ["r²SCAN+rVV10 relaxation, perturbation theory with a field and Allen–Feldman sums in our DFT code (98 atoms): 1,352 s on 16 vCPUs (AMD EPYC)."]}